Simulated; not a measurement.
{"formula": "CsBi2CuBr8", "space_group": "P-1", "property": "relaxed structure and formation energy", "method": {"name": "r²SCAN+rVV10", "program": "dft", "known_error": "On layered crystals in our tests, it missed measured formation enthalpies by 0.08 eV per atom and volumes by 1.9% on average. Its competing phases and elements may have used any of our builds. Put on one zero, their energies agreed within 0.13 meV per atom in nine of ten, but about one magnetic run in fifty ended in another state."}, "notes": ["The values with spin–orbit coupling rest on a further run, with no atom moved. All the others leave it out. In our tests on four compounds of Pb, formation energies lay 0.12 eV per atom below measured enthalpies on average without the coupling, and 0.03 below with it.", "The hull is built from a list of measured and predicted phases of these elements, in the same method. Most of those were relaxed by a learned potential and then loosely by DFT, which in a few left the potential's cell as it was.", "In our tests the cohesive energies of 22 transition metals missed by 0.4 eV per atom on average, and a compound carries its elements' errors in proportion.", "Without spin–orbit coupling, which lowers free atoms of Tl, Pb, Bi and Po, the cohesive energy is too high.", "A label such as Br1 counts that element's sites, in the structure's order.", "The formation energy is relative to bcc Cs, rhombohedral Bi, fcc Cu and solid Br₂.", "Our list of phases has no other structure of this formula, so none was compared.", "r²SCAN binds monovalent Cu in halides too weakly against divalent Cu and the metal, by 0.3 to 0.5 eV for each Cu atom in our tests against measurement. So it makes the real CuCl, CuBr and CuI unstable, and halides with less Cu too stable.", "r²SCAN+rVV10 puts Cu's and Ag's filled d levels too high, so such a compound's gap is typically 1 to 2 eV too narrow, and can close.", "With spin–orbit coupling a gap in r²SCAN+rVV10 is usually too narrow, so it needn't be nearer the real one than the gap without."], "values": {"formation_energy_eV_per_atom": -0.889, "energy_above_hull_meV_per_atom": 87, "cohesive_energy_eV_per_atom": 2.71, "band_gap_eV": 1.77, "gap_is_direct": false, "least_direct_gap_eV": 1.79, "density_g_per_cm3": 4.73, "volume_Å3_per_atom": 36.67, "magnetic_order": "none", "formation_energy_with_spin_orbit_eV_per_atom": -0.829, "band_gap_with_spin_orbit_eV": 1.18, "least_direct_gap_with_spin_orbit_eV": 1.2, "dimensions_of_bonding": 2, "is_polar": false, "nearest_neighbours_Å": {"Cu–Br": 2.23, "Bi–Br": 2.69, "Cs–Br": 3.51}, "neighbours": {"Cs": "8 Br (6 at 3.51 to 3.66 and 2 at 4.21 Å) and 2 Cu at 4.14 Å [2 more Br at 4.82 Å]", "Bi": "6 Br at 2.69 to 3.10 Å [BiBr₆ octahedron, uneven bonds, angles 82 to 110°]", "Cu": "2 Br at 2.23 Å (180° apart)", "Br1": "1 Cu at 2.23 Å, 1 Bi at 3.10 Å (Cu–Br–Bi 102°) and 1 Cs at 3.66 Å", "Br2": "2 Bi at 2.88 and 2.93 Å (88° apart) and 1 Cs at 4.21 Å", "Br3": "2 Bi at 2.89 and 2.93 Å (94° apart) and 1 Cs at 3.60 Å", "Br4": "1 Bi at 2.69 Å and 1 Cs at 3.51 Å"}, "lowest_mixture_of_other_formulas": [{"formula": "CsBi2Br7", "space_group": "P-1", "share_of_atoms": 0.833, "formation_energy_eV_per_atom": -1.1, "structure_is_from": "the Materials Project"}, {"formula": "Cu3Br4", "space_group": "P-43m", "share_of_atoms": 0.146, "formation_energy_eV_per_atom": -0.405, "structure_is_from": "OQMD"}, {"formula": "Cu", "share_of_atoms": 0.021}], "energy_above_that_mixture_meV_per_atom": 87}, "structure": {"cell": {"a": 6.486, "b": 8.274, "c": 8.986, "alpha": 74.65, "beta": 71.72, "gamma": 89.62}, "sites": [["Cs", "1a", 0, 0, 0], ["Bi", "2i", 0.0048, 0.2648, 0.4719], ["Cu", "1c", 0, 0.5, 0], ["Br", "2i", 0.231, 0.6872, 0.7867], ["Br", "2i", 0.2321, 0.585, 0.2693], ["Br", "2i", 0.249, 0.0418, 0.2951], ["Br", "2i", 0.3191, 0.241, 0.6111]], "relaxed_in": "r²SCAN+rVV10", "before_relaxation": {"source": "a calculated one from the Alexandria database", "space_group": "P-1", "cell": {"a": 7.609, "b": 8.684, "c": 9.175, "alpha": 75.97, "beta": 69.23, "gamma": 87.07}, "sites": [["Cs", "1a", 0, 0, 0], ["Bi", "2i", 0.0247, 0.2596, 0.4744], ["Cu", "1c", 0, 0.5, 0], ["Br", "2i", 0.1763, 0.6797, 0.7809], ["Br", "2i", 0.2106, 0.5763, 0.295], ["Br", "2i", 0.2193, 0.0075, 0.304], ["Br", "2i", 0.2908, 0.2169, 0.61]]}}, "notes_on_the_results": {"notes": ["DFT reaches this structure both by itself and after a learned potential has taken the relaxation's first steps. No distortion of lower symmetry was looked for, except any that an order of spins or orbitals brings, so the crystal may be unstable against one.", "Through its 6 Br, Bi shares edges with 2 Bi. That count leaves out Cs and Cu.", "The strongest bonds, judged by their lengths, form layers, and the shortest contact between those is Br–Br at 3.74 Å.", "No moments survive from a start with parallel spins.", "The band gap is indirect, from the zone-boundary point k = (0, 0.5, 0) to the zone-boundary point k = (0, 0, 0.5). The least direct gap lies at the zone-boundary point k = (0, 0, 0.5). Here k is in the reciprocal axes of the conventional cell."]}, "run_times": {"relaxation_and_ground_state": ["The learned potential PET-MAD, first guess at the structure, which DFT may not use (12 atoms): 10 s on 4 vCPUs (Intel Xeon).", "r²SCAN+rVV10 single point, 2 runs (12 atoms, spin-polarised): 4 s (18 k-points) and 7 s (24 k-points) on 16 vCPUs.", "r²SCAN+rVV10 single point (12 atoms, 18 k-points): 9 s on 4 vCPUs (Intel Xeon).", "r²SCAN+rVV10 relaxation, 4 runs (12 atoms): from 8 s (96 k-points, 2 steps) to 18 s (12 k-points, 9 steps) on 16 vCPUs, summing to 53 s.", "r²SCAN+rVV10 single point with band energies, 2 runs (12 atoms, 36 k-points): 7 s (bands at 68 k-points) and 12 s (bands at 39 k-points) on 16 vCPUs.", "r²SCAN+rVV10+SOC single point with band energies, 2 runs (12 atoms, 18 k-points): 16 s (with a search for the band edges over many further k-points) and 26 s (bands at 11 k-points) on 16 vCPUs (Intel Xeon).", "Together these used 35 vCPU-minutes."]}}